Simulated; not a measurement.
{"material": "WB on c-BN(001)", "family": "contacts to nitride semiconductors", "design": {"semiconductor": "c-BN", "face": "(001)", "contact": "WB"}, "name": "WB on c-BN(001)", "semiconductor": "c-BN", "semiconductor_face": "(001)", "contact": "WB", "contact_structure": "relaxed from COD 9008954", "contact_space_group": "I4_1/amd", "spin": "none, so any magnetic order is left out", "terminating_element": null, "segregated_element": null, "method": "Periodic cells of alternating semiconductor and contact, each with two interfaces and its own orientation of the contact, which takes the strain. The learned potential PET-MAD chose each cell's endings and arrangement. Our DFT code then relaxed all but the semiconductor's middle in r²SCAN (PAW, 480 eV). A barrier joins r²SCAN's Fermi level to the bulk's HSE06 band edges through the electrostatic potential in that middle, with spin–orbit coupling in the valence edge. It and the interface energy are means of the cell's two interfaces. The interface energy is against the bulk semiconductor and the strained contact, whose strain energy is the learned potential's, at the chemical potentials given, which are in the middle of any range that is left free, and against the pure element for any added atoms. That with no reservoir has each cell at the potentials that favour it least, of those that the two crystals allow. A relaxation has settled once its forces are under 0.12 eV/Å and the next step promises under 0.03 eV, or once they are under 0.35 eV/Å and two steps have gained under 0.03 eV.", "check_against_measurements": {"summary": "This method failed its comparison with measurements on such contacts. Against published electron barriers of 13 contacts on GaN and AlN, it was 1.16 eV off (root mean square), though studies of n-type and p-type layers differ by more than that among themselves. Within one study, the difference between two contacts was 1.00 eV off, which is worse than the 0.42 eV of predicting none. AlGaN₂, BN, most compounds and interface energies are unchecked. That comparison came before the search was made to favour stoichiometric faces, and a rerun of most of its cases was still worse than predicting none. The calculated gaps of GaN and AlN are 3.15 and 5.61 eV, against a measured 3.43 (Liu et al., MRS Proceedings) and 6.02 (Physical Review B 82, 075208, 2010). So these values are this method's, and aren't known to be a real contact's.", "properties": {}}, "notes": ["with one cell, the barrier is that of the arrangement found, and another search could give a different one", "every interface is clean and at 0 K; the search lets the outer 3 to 4 Å of each crystal mix, which for a reactive metal can take up most or all of the contact, as that may be only 11 Å thick", "the search is short and can miss the lowest arrangement, and the barriers have no image lowering or band bending", "the k-mesh is shifted to leave out the zone's centre, so states at a band's very edge aren't sampled; a negative barrier means that the Fermi level lies in the band, and its size is rough", "VASP supplied the band edges' small steps from the k-mesh to the true extrema, and the spin–orbit shift", "in choosing the cells, any more or less N than a stoichiometric face has was priced at whichever end of the semiconductor's range of chemical potentials favours it least"], "electron_barrier_eV": 2.74, "hole_barrier_eV": 3.05, "hse06_band_gap_eV": 5.78, "interface_energy_J_per_m2": 4.69, "interface_energy_with_no_reservoir_J_per_m2": 4.99, "values_are": "means over the cells", "cells_without_a_result": 0, "barrier_standard_error_eV": 0.27, "barrier_standard_error_is": "from the 0.27 eV by which such a contact's cells usually scatter", "chemical_potentials_against_the_elements_eV": {"B": -0.38, "N": -2.26, "W": -0.38}, "cells": [{"contact_face": "(001)", "contact_strains_percent": [3.3, 3.3], "area_angstrom2": 52.2, "formula": "B104N69W30", "electron_barrier_eV": 2.74, "hole_barrier_eV": 3.05, "interface_energy_J_per_m2": 4.69, "rough_electron_barriers_at_the_semiconductors_upper_and_lower_faces_from_the_field_in_its_middle_eV": [2.64, 2.83], "k_mesh": [4, 4, 1], "largest_force_eV_per_angstrom": 0.164, "relaxation_settled": true, "thickest_mixed_layer_angstrom": 0.0, "contact_atoms": 65, "contact_atoms_over_3.6_angstrom_from_the_semiconductors": 37, "structure_from_the_learned_potential": {"lattice_angstrom": [[5.11, 5.11, 0.0], [-5.11, 5.11, 0.0], [-0.939, -3.48, 29.305]], "species": ["W", "W", "W", "W", "W", "B", "B", "B", "B", "B", "B", "B", "B", "B", "B", "B", "B", "B", "B", "N", "N", "N", "N", "N", "N", "N", "N", "B", "B", "B", "B", "B", "B", "B", "B", "N", "N", "N", "N", "N", "N", "N", "N", "B", "B", "B", "B", "B", "B", "B", "B", "N", "N", "N", "N", "N", "N", "N", "N", "B", "B", "B", "B", "B", "B", "B", "B", "N", "N", "N", "N", "N", "N", "N", "N", "B", "B", "B", "B", "B", "B", "B", "B", "N", "N", "N", "N", "N", "N", "N", "N", "B", "B", "B", "B", "B", "B", "B", "B", "N", "N", "N", "N", "N", "N", "N", "N", "B", "B", "B", "B", "B", "B", "B", "B", "N", "N", "N", "N", "N", "N", "N", "N", "B", "B", "B", "B", "B", "B", "B", "B", "N", "N", "N", "N", "N", "N", "N", "N", "B", "B", "B", "B", "B", "B", "B", "B", "N", "N", "N", "N", "B", "N", "B", "B", "B", "W", "B", "B", "W", "W", "W", "W", "W", "W", "W", "W", "W", "B", "B", "B", "B", "B", "B", "B", "B", "B", "B", "W", "W", "W", "W", "W", "W", "W", "W", "W", "W", "B", "B", "B", "B", "B", "B", "B", "B", "B", "B", "W", "W", "W", "W", "W"], "cartesian_positions_angstrom": [[0.193, 4.503, -9.437], [3.119, 3.355, -9.37], [-0.925, 1.49, -9.332], [-3.251, 5.46, -9.302], [1.095, 7.57, -9.285], [-0.982, 6.46, -9.03], [-0.064, 9.575, -8.927], [-1.948, 3.505, -8.896], [2.162, 5.475, -8.861], [1.165, 2.477, -8.55], [-1.435, 5.035, -8.188], [-4.759, 5.087, -7.261], [2.479, 5.15, -7.238], [2.316, 7.716, -7.25], [2.322, 2.604, -7.222], [0.266, 7.62, -7.194], [0.205, 2.515, -7.177], [-0.164, 5.045, -7.128], [-2.687, 5.163, -7.084], [2.56, 6.395, -6.372], [2.514, 3.89, -6.363], [0.036, 8.92, -6.366], [0.04, 1.248, -6.342], [0.009, 6.367, -6.331], [-0.031, 3.784, -6.296], [-2.569, 6.465, -6.282], [-2.605, 3.824, -6.279], [3.839, 3.848, -5.445], [-1.262, 1.26, -5.426], [-1.285, 6.423, -5.401], [-1.308, 3.801, -5.386], [1.275, 6.376, -5.395], [1.247, 3.85, -5.382], [1.27, 8.928, -5.36], [-3.821, 6.407, -5.36], [3.828, 5.106, -4.53], [-1.275, 7.691, -4.523], [-1.283, 5.113, -4.523], [-1.281, 2.532, -4.512], [1.27, 5.113, -4.514], [1.271, 7.648, -4.501], [1.272, 2.574, -4.498], [-3.837, 5.114, -4.499], [5.106, 5.112, -3.608], [-0.007, 2.554, -3.597], [-2.557, 2.541, -3.6], [-2.554, 5.111, -3.604], [2.556, 2.566, -3.603], [2.55, 5.108, -3.61], [-0.01, 5.114, -3.606], [-0.005, 7.667, -3.604], [0.0, 1.278, -2.71], [0.0, 3.832, -2.71], [-2.555, 3.832, -2.71], [-2.555, 6.387, -2.71], [2.555, 3.832, -2.71], [2.555, 6.387, -2.71], [0.0, 6.387, -2.71], [0.0, 8.942, -2.71], [-3.832, 3.832, -1.807], [1.278, 1.278, -1.807], [3.832, 6.387, -1.807], [-1.278, 3.832, -1.807], [-1.278, 6.387, -1.807], [3.832, 3.832, -1.807], [1.278, 3.832, -1.807], [1.278, 6.387, -1.807], [-3.832, 5.11, -0.903], [1.278, 2.555, -0.903], [-1.278, 2.555, -0.903], [-1.278, 5.11, -0.903], [-1.278, 7.665, -0.903], [3.832, 5.11, -0.903], [1.278, 5.11, -0.903], [1.278, 7.665, -0.903], [-2.555, 2.555, 0.0], [-2.555, 5.11, 0.0], [5.11, 5.11, 0.0], [0.0, 2.555, 0.0], [0.0, 5.11, 0.0], [0.0, 7.665, 0.0], [2.555, 2.555, 0.0], [2.555, 5.11, 0.0], [-2.555, 3.832, 0.903], [-2.555, 6.387, 0.903], [0.0, 1.278, 0.903], [0.0, 3.832, 0.903], [0.0, 6.387, 0.903], [0.0, 8.942, 0.903], [2.555, 3.832, 0.903], [2.555, 6.387, 0.903], [3.832, 6.387, 1.807], [-1.278, 3.832, 1.807], [-3.832, 3.832, 1.807], [1.278, 1.278, 1.807], [1.278, 3.832, 1.807], [1.278, 6.387, 1.807], [-1.278, 6.387, 1.807], [3.832, 3.832, 1.807], [-1.278, 2.555, 2.71], [-1.278, 5.11, 2.71], [-3.832, 5.11, 2.71], [1.278, 2.555, 2.71], [1.278, 5.11, 2.71], [1.278, 7.665, 2.71], [-1.278, 7.665, 2.71], [3.832, 5.11, 2.71], [5.117, 5.11, 3.605], [-0.003, 2.553, 3.615], [2.549, 7.659, 3.599], [-2.56, 5.107, 3.596], [2.551, 2.552, 3.605], [2.548, 5.106, 3.6], [0.008, 5.104, 3.602], [0.014, 7.657, 3.616], [2.544, 6.376, 4.507], [-2.562, 6.38, 4.5], [-2.554, 3.835, 4.504], [-0.004, 3.843, 4.517], [2.556, 3.833, 4.502], [0.022, 8.95, 4.516], [-0.009, 1.261, 4.52], [0.009, 6.365, 4.522], [-1.281, 6.396, 5.387], [3.808, 6.358, 5.388], [-1.263, 8.945, 5.384], [-1.287, 3.856, 5.391], [1.274, 3.818, 5.397], [1.275, 1.279, 5.406], [-3.81, 3.854, 5.409], [1.289, 6.359, 5.417], [-1.298, 2.543, 6.257], [-1.252, 7.672, 6.256], [1.277, 2.561, 6.3], [-1.292, 5.148, 6.323], [1.299, 7.671, 6.326], [-3.818, 5.109, 6.365], [3.799, 5.111, 6.362], [1.296, 5.068, 6.383], [2.576, 7.592, 7.08], [2.59, 2.622, 7.142], [-0.022, 2.563, 7.181], [-2.544, 5.31, 7.223], [-0.003, 7.681, 7.218], [2.56, 4.726, 7.24], [-0.015, 5.131, 7.251], [-0.015, 0.033, 7.25], [-0.233, 3.823, 8.011], [-0.139, 8.96, 8.063], [0.027, 1.34, 8.094], [0.019, 6.444, 8.101], [-2.498, 6.551, 8.408], [-2.386, 2.392, 8.485], [-1.55, 3.626, 8.712], [1.083, 1.66, 9.192], [-0.967, 6.388, 9.25], [3.118, 3.446, 9.277], [2.037, 5.167, 9.344], [0.298, 9.163, 9.44], [-1.162, 1.229, 9.865], [-2.73, 5.011, 9.91], [1.23, 7.027, 9.93], [0.228, 4.027, 10.054], [1.151, 2.064, 11.579], [0.089, 9.153, 11.615], [-0.891, 6.094, 11.626], [2.224, 5.018, 11.674], [-1.858, 3.033, 11.704], [-0.851, 0.985, 12.267], [1.167, 7.111, 12.3], [-1.898, 8.117, 12.278], [-2.958, 5.059, 12.289], [0.154, 4.088, 12.406], [3.743, 4.565, 13.369], [-2.423, 6.61, 13.329], [-3.458, 3.528, 13.357], [0.662, 5.594, 13.386], [-0.334, 2.54, 13.384], [-4.449, 5.595, 14.013], [-0.393, 7.624, 14.016], [-1.428, 4.594, 14.046], [2.731, 6.604, 14.03], [1.727, 3.524, 14.041], [-0.332, 2.525, 15.776], [3.753, 4.558, 15.795], [-2.417, 6.623, 15.781], [-3.47, 3.549, 15.772], [0.655, 5.588, 15.772], [2.704, 6.605, 16.423], [1.687, 3.56, 16.455], [-4.444, 5.591, 16.465], [-0.37, 7.628, 16.446], [-1.397, 4.565, 16.428], [-0.847, 0.994, 17.501], [-1.894, 8.158, 17.544], [-2.932, 5.072, 17.52], [1.162, 7.108, 17.502], [0.142, 4.061, 17.511], [-1.916, 3.033, 18.088], [2.192, 5.088, 18.141], [1.212, 2.039, 18.172], [0.138, 9.13, 18.21], [-0.891, 6.102, 18.132]]}, "structure_relaxed_in_r2scan": {"lattice_angstrom": [[5.11, 5.11, 0.0], [-5.11, 5.11, 0.0], [-1.144, -3.558, 29.292]], "species": ["W", "W", "W", "W", "W", "B", "B", "B", "B", "B", "B", "B", "B", "B", "B", "B", "B", "B", "B", "N", "N", "N", "N", "N", "N", "N", "N", "B", "B", "B", "B", "B", "B", "B", "B", "N", "N", "N", "N", "N", "N", "N", "N", "B", "B", "B", "B", "B", "B", "B", "B", "N", "N", "N", "N", "N", "N", "N", "N", "B", "B", "B", "B", "B", "B", "B", "B", "N", "N", "N", "N", "N", "N", "N", "N", "B", "B", "B", "B", "B", "B", "B", "B", "N", "N", "N", "N", "N", "N", "N", "N", "B", "B", "B", "B", "B", "B", "B", "B", "N", "N", "N", "N", "N", "N", "N", "N", "B", "B", "B", "B", "B", "B", "B", "B", "N", "N", "N", "N", "N", "N", "N", "N", "B", "B", "B", "B", "B", "B", "B", "B", "N", "N", "N", "N", "N", "N", "N", "N", "B", "B", "B", "B", "B", "B", "B", "B", "N", "N", "N", "N", "B", "N", "B", "B", "B", "W", "B", "B", "W", "W", "W", "W", "W", "W", "W", "W", "W", "B", "B", "B", "B", "B", "B", "B", "B", "B", "B", "W", "W", "W", "W", "W", "W", "W", "W", "W", "W", "B", "B", "B", "B", "B", "B", "B", "B", "B", "B", "W", "W", "W", "W", "W"], "cartesian_positions_angstrom": [[0.463, 4.626, -9.347], [3.298, 3.419, -9.309], [-0.744, 1.598, -9.312], [-3.025, 5.547, -9.346], [1.271, 7.644, -9.276], [-0.786, 6.537, -8.984], [0.139, 9.694, -8.922], [-1.793, 3.607, -8.936], [2.408, 5.58, -8.919], [1.279, 2.531, -8.575], [-1.282, 5.085, -8.17], [-4.816, 5.074, -7.27], [2.286, 5.145, -7.264], [2.383, 7.723, -7.245], [2.393, 2.618, -7.221], [0.178, 7.614, -7.241], [0.184, 2.487, -7.218], [0.012, 5.037, -7.099], [-2.571, 5.176, -7.094], [2.529, 6.416, -6.376], [2.498, 3.883, -6.354], [0.032, 8.915, -6.373], [0.059, 1.224, -6.355], [0.022, 6.385, -6.308], [-0.004, 3.76, -6.279], [-2.547, 6.455, -6.277], [-2.578, 3.834, -6.3], [3.828, 3.855, -5.473], [-1.269, 1.255, -5.471], [-1.27, 6.423, -5.412], [-1.282, 3.796, -5.411], [1.28, 6.399, -5.398], [1.261, 3.823, -5.385], [1.277, 8.932, -5.393], [-3.812, 6.395, -5.385], [3.832, 5.109, -4.544], [-1.27, 7.692, -4.524], [-1.276, 5.11, -4.523], [-1.282, 2.528, -4.524], [1.273, 5.112, -4.509], [1.277, 7.664, -4.5], [1.279, 2.553, -4.49], [-3.827, 5.108, -4.504], [5.111, 5.111, -3.619], [-0.004, 2.55, -3.609], [-2.553, 2.547, -3.61], [-2.547, 5.107, -3.611], [2.561, 2.56, -3.609], [2.553, 5.11, -3.619], [-0.005, 5.113, -3.612], [-0.0, 7.672, -3.609], [0.0, 1.278, -2.71], [0.0, 3.832, -2.71], [-2.555, 3.832, -2.71], [-2.555, 6.387, -2.71], [2.555, 3.832, -2.71], [2.555, 6.387, -2.71], [0.0, 6.387, -2.71], [0.0, 8.942, -2.71], [-3.832, 3.832, -1.807], [1.278, 1.278, -1.807], [3.832, 6.387, -1.807], [-1.278, 3.832, -1.807], [-1.278, 6.387, -1.807], [3.832, 3.832, -1.807], [1.278, 3.832, -1.807], [1.278, 6.387, -1.807], [-3.832, 5.11, -0.903], [1.278, 2.555, -0.903], [-1.278, 2.555, -0.903], [-1.278, 5.11, -0.903], [-1.278, 7.665, -0.903], [3.832, 5.11, -0.903], [1.278, 5.11, -0.903], [1.278, 7.665, -0.903], [-2.555, 2.555, 0.0], [-2.555, 5.11, 0.0], [5.11, 5.11, 0.0], [0.0, 2.555, 0.0], [0.0, 5.11, 0.0], [0.0, 7.665, 0.0], [2.555, 2.555, 0.0], [2.555, 5.11, 0.0], [-2.555, 3.832, 0.903], [-2.555, 6.387, 0.903], [0.0, 1.278, 0.903], [0.0, 3.832, 0.903], [0.0, 6.387, 0.903], [0.0, 8.942, 0.903], [2.555, 3.832, 0.903], [2.555, 6.387, 0.903], [3.832, 6.387, 1.807], [-1.278, 3.832, 1.807], [-3.832, 3.832, 1.807], [1.278, 1.278, 1.807], [1.278, 3.832, 1.807], [1.278, 6.387, 1.807], [-1.278, 6.387, 1.807], [3.832, 3.832, 1.807], [-1.278, 2.555, 2.71], [-1.278, 5.11, 2.71], [-3.832, 5.11, 2.71], [1.278, 2.555, 2.71], [1.278, 5.11, 2.71], [1.278, 7.665, 2.71], [-1.278, 7.665, 2.71], [3.832, 5.11, 2.71], [5.114, 5.109, 3.611], [-0.002, 2.553, 3.615], [2.551, 7.665, 3.612], [-2.559, 5.113, 3.608], [2.552, 2.552, 3.61], [2.551, 5.103, 3.607], [0.004, 5.107, 3.61], [0.008, 7.66, 3.617], [2.549, 6.374, 4.51], [-2.565, 6.387, 4.508], [-2.559, 3.84, 4.513], [-0.0, 3.839, 4.517], [2.558, 3.835, 4.511], [0.009, 8.949, 4.518], [-0.005, 1.264, 4.519], [0.013, 6.374, 4.52], [-1.28, 6.392, 5.395], [3.811, 6.365, 5.403], [-1.265, 8.941, 5.407], [-1.286, 3.856, 5.403], [1.276, 3.826, 5.415], [1.273, 1.27, 5.43], [-3.822, 3.845, 5.43], [1.294, 6.364, 5.434], [-1.289, 2.537, 6.253], [-1.262, 7.668, 6.26], [1.275, 2.566, 6.302], [-1.288, 5.153, 6.312], [1.29, 7.665, 6.335], [-3.824, 5.102, 6.368], [3.802, 5.115, 6.37], [1.303, 5.077, 6.394], [2.581, 7.596, 7.088], [2.587, 2.581, 7.134], [-0.027, 2.568, 7.197], [-2.539, 5.234, 7.27], [-0.023, 7.677, 7.242], [2.567, 4.749, 7.269], [-0.017, 5.137, 7.245], [-0.012, 0.033, 7.266], [-0.268, 3.837, 7.996], [-0.17, 8.959, 8.084], [0.041, 1.352, 8.104], [0.008, 6.435, 8.104], [-2.494, 6.561, 8.412], [-2.374, 2.376, 8.48], [-1.673, 3.719, 8.551], [1.083, 1.718, 9.214], [-0.948, 6.336, 9.274], [3.106, 3.426, 9.28], [2.047, 5.166, 9.36], [0.354, 9.159, 9.426], [-1.136, 1.235, 9.848], [-2.791, 5.011, 9.902], [1.231, 7.036, 9.931], [0.186, 4.044, 10.01], [1.111, 2.067, 11.579], [0.057, 9.149, 11.64], [-0.881, 6.113, 11.652], [2.184, 5.04, 11.666], [-1.895, 3.036, 11.685], [-0.887, 1.002, 12.245], [1.155, 7.127, 12.284], [-1.926, 8.139, 12.264], [-2.985, 5.074, 12.26], [0.122, 4.1, 12.364], [3.704, 4.587, 13.369], [-2.434, 6.625, 13.309], [-3.481, 3.56, 13.354], [0.635, 5.61, 13.373], [-0.365, 2.533, 13.367], [-4.461, 5.611, 14.016], [-0.39, 7.652, 14.016], [-1.446, 4.566, 14.038], [2.696, 6.648, 14.034], [1.668, 3.537, 14.03], [-0.353, 2.545, 15.762], [3.733, 4.559, 15.786], [-2.423, 6.632, 15.757], [-3.486, 3.593, 15.786], [0.628, 5.603, 15.763], [2.681, 6.623, 16.409], [1.668, 3.571, 16.444], [-4.462, 5.611, 16.464], [-0.386, 7.643, 16.457], [-1.407, 4.578, 16.438], [-0.884, 1.009, 17.504], [-1.915, 8.174, 17.55], [-2.94, 5.083, 17.535], [1.139, 7.137, 17.507], [0.129, 4.075, 17.491], [-1.902, 3.034, 18.099], [2.158, 5.111, 18.124], [1.172, 2.031, 18.14], [0.128, 9.192, 18.225], [-0.92, 6.119, 18.138]]}}], "notes_on_the_results": {"notes": ["the search could add or remove atoms at the chemical potentials given, as if from a reservoir, and the interface energy includes what that gained; had the two crystals been their only source, with pure elements left over, the same cells would give 4.99 J/m², or less if those elements reacted in turn"]}, "run_times": ["structure search with the learned potential PET-MAD (203 atoms): 1,028 s on 16 vCPUs (Intel Xeon).", "r²SCAN relaxation in our DFT code (203 atoms): 274 s on 16 vCPUs (Intel Xeon).", "r²SCAN single point in our DFT code (203 atoms): 641 s on 16 vCPUs (AMD EPYC)."]}